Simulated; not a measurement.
{"formula": "Mn5Pd4Au", "space_group": "P4/mmm", "property": "Bader charges", "method": {"name": "r²SCAN, with Bader's analysis of the density", "program": "our DFT code", "known_error": "In our tests on over 100 crystals, our DFT code's and VASP's mean charges of an element differed by 0.01 e in the median, and by about 0.3 e at most, in perchlorates, where our DFT code's match a calculation with all the electrons."}, "notes": ["A Bader charge is not an oxidation state: in a salt it's usually smaller, and in an alloy it also counts how the atoms share the space.", "Our own script averages the atoms' charges, and gives any maximum of the density on a bond between two like atoms of a non-metal or metalloid to those atoms.", "Electrons between the atoms, as in an electride, count as an atom's unless the density has a maximum there.", "The values leave out spin–orbit coupling.", "The remaining notes are on the crystal's structure and ground state.", "r²SCAN can give a metal moments that are too large, or that the real one lacks, and can choose the wrong order.", "r²SCAN's large moments on Mn made several metals' volumes over 5% too large in our tests."], "caution": "The crystal's structure or ground state is in some doubt; see the notes after the results.", "values": {"mean_charges_e": {"Mn": 0.8, "Pd": -0.79, "Au": -0.82}, "mean_basin_volumes_Å3": {"Mn": 11.5, "Pd": 18.1, "Au": 20.4}}, "structure": {"cell": {"a": 2.865, "c": 18.323}, "sites": [["Mn", "1a", 0, 0, 0], ["Mn", "2g", 0, 0, 0.1961], ["Mn", "2g", 0, 0, 0.3927], ["Pd", "2h", 0.5, 0.5, 0.0981], ["Pd", "2h", 0.5, 0.5, 0.2943], ["Au", "1d", 0.5, 0.5, 0.5]], "relaxed_in": "r²SCAN", "starting_structure": "a calculated one from the Alexandria database"}, "ground_state": {"method": "r²SCAN", "program": "our DFT code", "energy_above_hull_meV_per_atom": 13, "magnetic_order": "antiferromagnetic"}, "notes_on_the_results": {"notes": ["The remaining notes are on the crystal's structure and ground state.", "The crystal's relaxation moved far from the starting structure."]}, "run_times": {"this_property": ["Our DFT code, r²SCAN single point with Bader charges (20 atoms, 288 k-points, spin-polarised): 28 s on 16 vCPUs (AMD EPYC)."]}}